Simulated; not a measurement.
{"formula": "LiV3O8", "space_group": "P2_1/m", "property": "a first look at the phonon spectrum and its stability", "method": {"name": "harmonic phonons in a learned potential, starting from the crystal as relaxed in r²SCAN", "program": "the learned potential PET-OMAD", "settings": {"potential": "PET-OMAD"}, "run_in": "PET-OMAD", "by_quantity": ["standard entropy: PET-OMAD, harmonic, on a structure that the potential relaxed and DFT didn't, at 298 K", "heat capacity: PET-OMAD, harmonic, at constant volume, on a structure that the potential relaxed and DFT didn't, at 298 K", "highest phonon at Γ without LO–TO splitting: PET-OMAD, harmonic, on a structure that the potential relaxed and DFT didn't"], "in_general": "The potential, and not DFT, relaxes the crystal. Force constants come from moving each atom in a supercell. A potential has no electric fields or spins, so the LO–TO splitting is missing. In PET-MAD, 14 of 217 non-magnetic crystals known at room temperature have imaginary modes, and nine in ten of the stable ones' entropies lie within 8% of measured ones (CRC Handbook; Robie and Hemingway, 1995). The potential gives the forces, and no DFT is run. Our own scripts relax the crystal, and find the force constants and frequencies at the calculated wavevectors. phonopy interpolates, and the scripts sum over its modes."}, "notes": ["Dispersion: every mode's frequency in cm⁻¹ along three lines from Γ, in the reciprocal axes of the conventional cell, up to the wave that doubles the primitive cell. A point with * is interpolated. On a superlattice under 10 Å across, a low mode with * can be off by half or more, as one was in HfVGe."], "caution": "Some of these results are doubtful; see the notes after them.", "structure": {"cell": {"a": 6.687, "b": 3.547, "c": 11.736, "beta": 104.67}, "sites": [["Li", "2e", 0.1839, 0.25, 0.1818], ["V", "2e", 0.6964, 0.25, 0.0381], ["V", "2e", 0.7304, 0.25, 0.3069], ["V", "2e", 0.8691, 0.25, 0.5808], ["O", "2e", 0.0527, 0.25, 0.4286], ["O", "2e", 0.1809, 0.25, 0.6758], ["O", "2e", 0.3928, 0.25, 0.9589], ["O", "2e", 0.5043, 0.25, 0.22], ["O", "2e", 0.6695, 0.25, 0.4506], ["O", "2e", 0.7628, 0.25, 0.6884], ["O", "2e", 0.8224, 0.25, 0.938], ["O", "2e", 0.8738, 0.25, 0.1731]], "relaxed_in": "r²SCAN", "starting_structure": "a calculated one from the Materials Project"}, "values": {"has_no_imaginary_phonon_by_a_learned_potential": true, "lowest_optical_phonon_at_Γ_(negative_if_imaginary)_by_a_learned_potential_in_cm⁻¹": 67, "highest_phonon_at_Γ_without_the_LO_shift_by_a_learned_potential_in_cm⁻¹": 1037, "lowest_phonon_among_the_waves_that_double_the_cell_(negative_if_imaginary)_by_a_learned_potential_in_cm⁻¹": 37, "most_imaginary_phonon_(negative_or_0_if_there_is_none)_by_a_learned_potential_in_cm⁻¹": 0, "top_of_the_phonon_spectrum_by_a_learned_potential_in_cm⁻¹": 1037, "mean_phonon_frequency_by_a_learned_potential_in_cm⁻¹": 394, "ratio_of_the_lowest_phonon_gap's_upper_edge_to_its_lower_(1_if_there_is_no_gap)_by_a_learned_potential": 1.15, "zero-point_energy_by_a_learned_potential_in_meV_per_atom": 73.2, "vibrational_entropy_at_298_K_by_a_learned_potential_in_J/(K·mol_of_atoms)": 18.8, "harmonic_heat_capacity_at_298_K_by_a_learned_potential_in_J/(K·mol_of_atoms)": 18.3}, "notes_on_the_results": {"notes": ["Harmonic phonons in the learned potential PET-OMAD, which learned PBEsol, from moving each atom in a supercell at least 7 Å across. The potential itself relaxed the crystal, to 11.23 Å³ per atom, and every value here is for that structure, which DFT didn't relax. The potential has no electric fields, so a polar insulator's LO–TO splitting is missing, and the top of its spectrum may be too low.", "Stability: no mode is imaginary at the wavevectors that were calculated. Between them the interpolation dips to 16i cm⁻¹ in a few modes, which is probably its own error. A weak instability to a uniform strain can be missed.", "At Γ the optical modes are at 67, 69, 72, 79, 80, 81, 107, 116, 132, 137, 139, 161, 180, 193, 201, 205, 206, 208, 211, 221, 230, 233, 242, 244, 254, 255, 256, 258, 264, 272, 273, 277, 300, 302, 308, 309, 309, 316, 322, 322, 340, 373, 379, 426, 440, 457, 464, 477, 493, 507, 515, 519, 524, 556, 586, 617, 627, 653, 715, 717, 718, 792, 831, 957, 967, 985, 991, 1026 and 1037 cm⁻¹. The whole spectrum's top is 1037 cm⁻¹.", "On the zone's boundary, where a wave doubles the cell, the lowest mode at each point is 37 cm⁻¹ at q = (0, 0, 1/2), 37 cm⁻¹ at q = (1/2, 0, 1/2), 51 cm⁻¹ at q = (1/2, 0, 0), 87 cm⁻¹ at q = (1/2, 1/2, 1/2), 87 cm⁻¹ at q = (1/2, 1/2, 0), 97 cm⁻¹ at q = (0, 1/2, 0) and 98 cm⁻¹ at q = (0, 1/2, 1/2). The softest has 49% of its kinetic energy on O and 48% on V, and moves the atoms mostly along a. O moves furthest. Here q is in the reciprocal axes of the conventional cell.", "Branches, with each element's share of their kinetic energy: 66 from 0 to 831 cm⁻¹ (66% O, 25% V); 6 from 952 to 1037 cm⁻¹ (75% O, 25% V). The gap between them is 121 cm⁻¹ wide, and the frequency of its upper edge is 1.15 times that of its lower edge.", "The mean frequency is 394 cm⁻¹. By element it is 218 for Li, 349 for V and 433 for O. At 298 K the root-mean-square displacement along one axis, averaged over all directions, is 0.247 Å for Li, 0.130 Å for V and 0.145 Å for O. No displacement here counts as a value, and each may be far off, since they rest on the longest waves, which the interpolation makes too soft.", "The zero-point energy is 73.2 meV per atom, and the vibrational free energy, with it, is 47 meV per atom at 298 K, −36 at 600 K and −201 at 1000 K. At 298 K the entropy is 18.8 and the heat capacity at constant volume 18.3 J/(K·mol of atoms), which is 73% of 3R. These leave out anharmonicity, thermal expansion and any part of the electrons or spins.", "Along (ζ, 0, 0), ζ = 0: 0 (×3), 67, 69, 72, 79, 80, 80, 107, 116, 132, 137, 139, 161, 180, 193, 201, 205, 206, 208, 211, 221, 230, 233, 242, 244, 254, 255, 256, 258, 264, 272, 273, 277, 300, 302, 308, 309, 309, 316, 322, 322, 340, 373, 379, 426, 440, 457, 464, 477, 493, 507, 515, 519, 524, 556, 586, 617, 627, 653, 715, 717, 718, 792, 831, 957, 967, 985, 991, 1026, 1037; ζ = 1/4*: 32, 35, 50, 65, 66, 67, 76, 89, 96, 105, 106, 129, 130, 148, 156, 176, 189, 201, 203, 208, 211, 212, 222, 229, 231, 240, 242, 243, 257, 262, 266, 266, 270, 276, 282, 298, 301, 304, 308, 310, 311, 318, 337, 346, 374, 389, 421, 442, 459, 462, 477, 482, 506, 514, 524, 529, 563, 595, 615, 626, 653, 718, 720, 728, 785, 823, 961, 966, 993, 999, 1026, 1034; ζ = 1/2: 51, 53, 65, 67, 68, 70, 71, 95, 101, 101, 112, 128, 128, 150, 151, 169, 190, 196, 200, 207, 211, 218, 222, 226, 231, 238, 243, 244, 256, 264, 266, 268, 273, 276, 284, 296, 296, 301, 308, 310, 311, 319, 332, 345, 385, 398, 415, 445, 461, 465, 477 (×2), 506, 513, 524, 536, 570, 605, 611, 626, 653, 718, 725, 749, 774, 808, 965, 967, 996, 1018, 1019, 1030.", "Along (0, ζ, 0), ζ = 0: as above; ζ = 1/4*: 59, 78, 87, 96, 99, 119, 120, 124, 134, 153, 155, 166, 177, 184, 191, 192, 198, 201, 205, 207, 213, 215, 223, 234, 235, 242, 249, 251, 258, 280, 288, 303, 306, 308, 316, 319, 323, 335, 349, 358, 360, 362, 375, 377, 378, 385, 411, 422, 423, 437, 463, 467, 477, 511, 533, 551, 593, 608, 626, 652, 688, 741, 754, 767, 790, 815, 953, 963, 979, 984, 1011, 1018; ζ = 1/2: 96 (×2), 113 (×2), 126 (×2), 134 (×2), 158 (×2), 160 (×2), 173 (×2), 188 (×2), 198 (×2), 204 (×2), 220 (×2), 223 (×2), 234 (×2), 241 (×2), 254 (×2), 300 (×2), 320 (×2), 340 (×2), 345 (×2), 377 (×2), 393 (×2), 405 (×2), 423 (×2), 442 (×2), 447 (×2), 476 (×2), 478 (×2), 486 (×2), 602 (×2), 687 (×2), 778 (×2), 790 (×2), 816 (×2), 954 (×2), 987 (×2), 990 (×2).", "Along (0, 0, ζ), ζ = 0: as above; ζ = 1/4*: 20, 26, 48, 58, 67, 68, 71, 85, 93, 107, 114, 130, 132, 139, 161, 181, 195, 203, 206, 208, 212, 216, 231, 232, 236, 241, 243, 249, 256, 257, 258, 266, 276, 277, 279, 297, 302, 308, 308, 310, 319, 323, 337, 342, 376, 381, 424, 443, 457, 466, 477, 490, 506, 511, 522, 524, 560, 584, 614, 626, 653, 714, 718, 737, 790, 828, 963, 969, 982, 992, 1026, 1036; ζ = 1/2: 37, 42, 45, 56, 67, 70, 81, 87, 97, 103, 106, 126, 132, 138, 161, 180, 194, 200, 206, 211, 213, 217, 230, 234, 241, 242, 243, 250, 254, 255, 259, 269, 275, 281, 291, 297, 300, 305, 307, 311, 320, 325, 340, 357, 378, 393, 421, 447, 457, 475, 477, 479, 506, 508, 524 (×2), 567, 579, 612, 626, 653, 714, 718, 767, 781, 822, 970, 975, 975, 992, 1026, 1032."], "on_the_method": {"caveats": ["Stability: no mode is imaginary at the wavevectors that were calculated. Between them the interpolation dips to 16i cm⁻¹ in a few modes, which is probably its own error."]}}, "run_times": {"this_calculation": ["The learned potential PET-OMAD, relaxation, and finite-displacement phonons in a supercell (192 atoms, 144 displacements): 98 s on 4 vCPUs (AMD EPYC).", "phonopy, phonon spectrum and thermal properties from given force constants (24 atoms): 3 s on 4 vCPUs (AMD EPYC).", "phonopy, phonon dispersion from given force constants (24 atoms): 2 s on 4 vCPUs (AMD EPYC).", "Together these used 6.9 vCPU-minutes."]}}